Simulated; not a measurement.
{"material": "R-3m HgIn(10-14) on P6₃/mmc Ti₂AlC(0001)", "family": "joints between two conductors", "design": {"substrate": "Ti2AlC", "film": "HgIn", "fit": 1}, "method": "One abrupt interface between two stoichiometric slabs in vacuum, at 0 K, with the film strained to the substrate. Indices are on the axes of each space group's standard setting. Each crystal was relaxed beforehand in r²SCAN+rVV10 in VASP. The learned potential PET-MAD ranked its faces and endings, and with D3 chose the arrangement, and but for magnetic metals and some other magnets set the film's thinning and inner displacements and each slab's far face, which DFT holds as they are. r²SCAN+rVV10 in our DFT code (PAW, 480 eV, dipole correction) relaxed up to 6 Å on each side of the interface, and the same atoms of each slab alone, for up to three pairs of endings. The values are those of the pair with the highest work of separation less the cost of its two cuts, which is the potential's less what the bare slabs gain in DFT.", "check_against_measurements": {"summary": "The works were compared with published values for 30 pairs. The 6 pairs of solid elements, whose values rest on estimated surface energies, were 0.27 J/m² off (root mean square), but the 24 of a metal on a carbide, nitride or boride, mostly measured as liquid drops and then raised by 28% (the median by which the solid metals' calculated surface energies exceed their liquids' measured surface tensions), were 1.3 J/m² too high on average, and their differences hardly beat predicting none (1.15 against 1.26 J/m²). The work functions of 41 faces, nearly all of elements, were 0.31 eV off, and 0.11 eV too low on average. Works between other compounds, and the distance, are unchecked. About a fifth of the library was added after this comparison: most of its magnets, ordered alloys and semimetals, every crystal of over 24 atoms, and those with Pr, Nd or a noble gas.", "properties": {"work of separation": {"bar": "missed, with an error in a change of 1.18 J/m², against a bar of 0.45 and 1.44 for predicting no change", "least_change_taken_as_resolved": "1.45 J/m²"}, "contact potential": {"bar": "missed, with an error in a change of 0.41 eV, against a bar of 0.30 and 0.82 for predicting no change", "least_change_taken_as_resolved": "0.45 eV"}}}, "warnings": ["Nothing tests how far the two crystals would react in time, or whether this interface could be grown. Other faces, endings or oxygen contents can give very different values."], "substrate": {"formula": "Ti2AlC", "space_group": "P6_3/mmc", "lattice_lengths_A": [3.052, 3.052, 13.682], "face": "(0001)", "cells_in_the_ending": 1, "outer_planes_before_relaxing": "Ti, C at 1.1 Å, Ti at 2.3 Å", "on_the_relaxed_bare_face": "each element's outermost atom lies at a depth of 0.0 Å for Ti, 1.1 Å for C and 4.6 Å for Al", "bare_work_function_eV": 4.82}, "film": {"formula": "HgIn", "space_group": "R-3m", "lattice_lengths_A": [3.67, 3.67, 12.975], "face": "(10-14)", "cells_in_the_ending": 1, "outer_planes_before_relaxing": "HgIn, HgIn at 2.3 Å", "on_the_relaxed_bare_face": "each element's outermost atom lies at a depth of 0.0 Å for Hg and 0.2 Å for In", "note": "The lattice lengths are the unstrained crystal's, and the bare levels the strained film's.", "bare_work_function_eV": 4.21}, "fit": "3 cells of HgIn(10-14) on 8 of Ti₂AlC(0001), with [20-2-1] along [11-20], in 64.5 Å² and 100 atoms; the film is strained by +0.8% and −4.0% in the plane and +2.9% along its normal", "values": {"work_of_separation_J_per_m2": 3.06, "shortest_distance_across_A": 2.81, "contact_potential_eV": -0.61}, "standard_errors": {}, "definitions": {"work_of_separation_J_per_m2": "The energy to part the interface into two relaxed slabs, with the film still strained.", "shortest_distance_across_A": "The shortest distance between an atom of the substrate and one of the film.", "contact_potential_eV": "The film's work function less the substrate's, on the bare faces that join."}, "search": ["the learned potential PET-MAD, with D3's dispersion, relaxed 32 placings of 2 pairs of endings, and has a work of separation of 3.15 J/m² for this one", "Ti₂AlC ends, before relaxing and in one cell of its face, in Ti, C at 1.1 Å, Ti at 2.3 Å", "HgIn ends, before relaxing and in one cell of its face, in HgIn, HgIn at 2.3 Å"], "other_endings": [], "bonding": "shortest distance across 2.81 Å (Hg–Ti, the film's atom first); contacts within 1.17 times their covalent radii and 0.7 Å of both atoms' shortest: Hg–Ti 13.9 per nm² at 2.81–3.23 Å, In–Ti 13.9 per nm² at 2.90–3.11 Å", "structure": {"cell_A": [[6.104, 0.0, 0.0], [0.0, 10.572, 0.0], [0.0, 0.0, 40.32]], "symbols": "Al Ti C Ti Al Ti C Ti Al Ti C Ti Al Ti C Ti Al Ti C Ti Al Ti C Ti Al Ti C Ti Al Ti C Ti Al Ti C Ti Al Ti C Ti Al Ti C Ti Al Ti C Ti Al Ti C Ti Al Ti C Ti Al Ti C Ti Al Ti C Ti Hg In Hg In Hg In Hg In Hg In Hg In Hg In Hg In Hg In Hg In Hg In Hg In Hg In Hg In Hg In Hg In Hg In Hg In", "substrate_atoms": 64, "positions_from_the_learned_potential_A": [[0.01, 1.76, 7.37], [1.53, 0.88, 9.61], [0.0, 10.57, 10.77], [0.0, 1.76, 11.92], [1.53, 0.88, 14.17], [6.1, 1.75, 16.41], [6.1, 0.0, 17.58], [1.52, 0.9, 18.68], [3.06, 1.76, 7.37], [4.58, 0.88, 9.61], [3.05, 10.57, 10.77], [3.05, 1.76, 11.92], [4.58, 0.88, 14.17], [3.06, 1.75, 16.42], [3.06, 10.57, 17.59], [4.58, 0.9, 18.71], [1.53, 4.4, 7.37], [3.05, 3.52, 9.61], [1.53, 2.64, 10.77], [1.53, 4.4, 11.92], [3.05, 3.52, 14.17], [1.53, 4.4, 16.4], [1.53, 2.64, 17.53], [3.04, 3.52, 18.68], [0.01, 7.05, 7.37], [1.53, 6.17, 9.61], [0.0, 5.29, 10.77], [0.0, 7.05, 11.92], [1.53, 6.17, 14.17], [0.0, 7.05, 16.41], [0.0, 5.28, 17.54], [1.52, 6.15, 18.66], [4.58, 4.4, 7.37], [0.0, 3.52, 9.61], [4.58, 2.64, 10.77], [4.58, 4.4, 11.92], [0.0, 3.52, 14.17], [4.58, 4.4, 16.4], [4.58, 2.64, 17.55], [0.01, 3.52, 18.69], [3.06, 7.05, 7.37], [4.58, 6.17, 9.61], [3.05, 5.29, 10.77], [3.05, 7.05, 11.92], [4.58, 6.17, 14.17], [3.06, 7.05, 16.42], [3.06, 5.28, 17.54], [4.59, 6.15, 18.67], [1.53, 9.69, 7.37], [3.05, 8.81, 9.61], [1.53, 7.93, 10.77], [1.53, 9.69, 11.92], [3.05, 8.81, 14.17], [1.53, 9.68, 16.43], [1.53, 7.92, 17.58], [3.05, 8.81, 18.72], [4.58, 9.69, 7.37], [0.0, 8.81, 9.61], [4.58, 7.93, 10.77], [4.58, 9.69, 11.92], [6.1, 8.81, 14.17], [4.58, 9.68, 16.43], [4.58, 7.92, 17.59], [0.01, 8.81, 18.72], [5.88, 0.98, 32.95], [2.82, 0.96, 32.52], [1.22, 9.76, 30.37], [4.34, 9.77, 30.26], [3.52, 0.96, 27.96], [0.47, 0.96, 27.96], [5.76, 9.84, 25.67], [2.7, 9.72, 25.7], [1.83, 0.93, 23.51], [4.86, 0.99, 23.32], [4.59, 9.73, 21.02], [1.52, 9.89, 21.09], [5.88, 4.5, 32.95], [2.82, 4.48, 32.52], [1.22, 2.72, 30.37], [4.34, 2.72, 30.26], [3.52, 4.48, 27.96], [0.47, 4.48, 27.96], [5.95, 2.77, 25.53], [2.91, 2.72, 25.63], [2.91, 4.36, 23.12], [5.99, 4.54, 23.04], [4.58, 2.85, 21.0], [1.51, 2.58, 21.1], [5.88, 8.02, 32.95], [2.82, 8.01, 32.52], [1.22, 6.24, 30.37], [4.34, 6.25, 30.26], [3.52, 8.0, 27.96], [0.47, 8.0, 27.96], [6.02, 6.2, 25.57], [2.96, 6.18, 25.48], [2.01, 8.01, 23.29], [4.99, 8.07, 23.49], [3.07, 6.38, 20.99], [0.03, 6.78, 21.06]], "relaxed_positions_A": [[0.01, 1.76, 7.37], [1.53, 0.88, 9.61], [0.0, 10.57, 10.77], [0.0, 1.76, 11.92], [1.53, 0.88, 14.17], [6.1, 1.75, 16.43], [6.1, 0.01, 17.62], [1.53, 0.9, 18.69], [3.06, 1.76, 7.37], [4.58, 0.88, 9.61], [3.05, 10.57, 10.77], [3.05, 1.76, 11.92], [4.58, 0.88, 14.17], [3.06, 1.75, 16.43], [3.06, 10.57, 17.62], [4.58, 0.9, 18.74], [1.53, 4.4, 7.37], [3.05, 3.52, 9.61], [1.53, 2.64, 10.77], [1.53, 4.4, 11.92], [3.05, 3.52, 14.17], [1.53, 4.41, 16.41], [1.53, 2.65, 17.54], [3.04, 3.52, 18.69], [0.01, 7.05, 7.37], [1.53, 6.17, 9.61], [0.0, 5.29, 10.77], [0.0, 7.05, 11.92], [1.53, 6.17, 14.17], [0.01, 7.06, 16.43], [0.01, 5.28, 17.57], [1.53, 6.15, 18.69], [4.58, 4.4, 7.37], [0.0, 3.52, 9.61], [4.58, 2.64, 10.77], [4.58, 4.4, 11.92], [0.0, 3.52, 14.17], [4.58, 4.4, 16.42], [4.58, 2.65, 17.57], [0.02, 3.52, 18.69], [3.06, 7.05, 7.37], [4.58, 6.17, 9.61], [3.05, 5.29, 10.77], [3.05, 7.05, 11.92], [4.58, 6.17, 14.17], [3.06, 7.06, 16.44], [3.06, 5.28, 17.58], [4.6, 6.16, 18.69], [1.53, 9.69, 7.37], [3.05, 8.81, 9.61], [1.53, 7.93, 10.77], [1.53, 9.69, 11.92], [3.05, 8.81, 14.17], [1.53, 9.69, 16.45], [1.53, 7.93, 17.61], [3.05, 8.81, 18.74], [4.58, 9.69, 7.37], [0.0, 8.81, 9.61], [4.58, 7.93, 10.77], [4.58, 9.69, 11.92], [6.1, 8.81, 14.17], [4.58, 9.69, 16.45], [4.58, 7.93, 17.61], [0.01, 8.81, 18.73], [5.85, 0.97, 32.94], [2.79, 0.95, 32.52], [1.19, 9.76, 30.37], [4.31, 9.76, 30.26], [3.49, 0.95, 27.95], [0.44, 0.95, 27.95], [5.65, 9.86, 25.66], [2.59, 9.76, 25.69], [1.78, 0.97, 23.48], [4.82, 0.99, 23.28], [4.58, 9.72, 21.03], [1.53, 9.89, 21.12], [5.85, 4.49, 32.94], [2.79, 4.48, 32.52], [1.19, 2.71, 30.37], [4.31, 2.72, 30.26], [3.49, 4.47, 27.95], [0.44, 4.47, 27.95], [6.02, 2.7, 25.53], [2.99, 2.7, 25.59], [2.88, 4.41, 23.12], [5.97, 4.54, 23.13], [4.58, 2.92, 21.01], [1.53, 2.63, 21.09], [5.85, 8.02, 32.94], [2.79, 8.0, 32.52], [1.19, 6.24, 30.37], [4.31, 6.24, 30.26], [3.49, 8.0, 27.95], [0.44, 8.0, 27.95], [5.95, 6.22, 25.62], [2.89, 6.18, 25.51], [1.82, 8.0, 23.38], [4.82, 8.05, 23.51], [3.1, 6.53, 21.03], [0.05, 6.82, 21.12]], "largest_force_eV_per_A": 0.032}, "run_times": ["structure search with the learned potential PET-MAD and D3 (100 atoms): 133 s on 16 vCPUs (AMD EPYC).", "r²SCAN+rVV10 relaxation of a slab in our DFT code, 3 runs (36 to 100 atoms): 91 to 670 s each on 16 vCPUs (Intel Xeon).", "r²SCAN+rVV10 single point of a slab in our DFT code, 3 runs (36 to 100 atoms): 65 to 646 s each on 16 vCPUs (Intel Xeon)."]}